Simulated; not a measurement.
{"formula": "Ba5Sr4", "space_group": "I4/mmm", "property": "relaxed structure and formation energy", "method": {"name": "r²SCAN", "program": "dft", "known_error": "On alloys and other crystals with few anions or none in our tests, it missed measured formation enthalpies by 0.05 eV per atom and volumes by 1.5% on average. Its competing phases and elements may have used any of our builds. Put on one zero, their energies agreed within 0.13 meV per atom in nine of ten, but about one magnetic run in fifty ended in another state."}, "notes": ["A learned potential took the relaxation's first steps, and DFT finished it. No distortion of lower symmetry was looked for, except any that an order of spins or orbitals brings, so the crystal may be unstable against one.", "The hull is built from a list of measured and predicted phases of these elements, in the same method. Most of those were relaxed by a learned potential and then loosely by DFT, which in a few left the potential's cell as it was.", "The states at the Fermi level are averaged over about 0.1 eV.", "A label such as Ba1 counts that element's sites, in the structure's order.", "The formation energy is relative to bcc Ba and fcc Sr (ferromagnetic in r²SCAN, unlike the real metal; the moments lower that metal by about 8 meV per Sr atom).", "Our list of phases has no other structure of this formula, so none was compared."], "caution": "Some of these results are doubtful; see the notes after them.", "values": {"formation_energy_eV_per_atom": -0.014, "energy_above_hull_meV_per_atom": 2, "cohesive_energy_eV_per_atom": 1.94, "band_gap_eV": 0.0, "states_at_fermi_level_per_eV_per_atom": 0.75, "unenhanced_sommerfeld_coefficient_mJ_per_K2_per_mol_of_atoms": 1.78, "density_g_per_cm3": 3.07, "volume_Å3_per_atom": 62.25, "magnetic_order": "ferromagnetic", "kind_of_order_is_decided_in_this_method": false, "net_moment_μB_per_formula_unit": 0.3, "dimensions_of_bonding": 3, "is_polar": false, "nearest_neighbours_Å": {"Sr–Sr": 4.22, "Ba–Ba": 4.3}, "neighbours": {"Ba1": "10 Ba (8 at 4.34 and 2 at 5.09 Å) and 4 Sr at 5.04 Å", "Ba2": "8 Ba (4 at 4.30 to 4.34 and 4 at 4.97 to 5.09 Å) and 6 Sr (4 at 4.38 and 2 at 4.93 Å)", "Sr": "5 Sr (4 at 4.22 and 1 at 4.76 Å) and 7 Ba (4 at 4.38, 2 at 4.93 and 1 at 5.04 Å)"}, "lowest_mixture_of_other_formulas": [{"formula": "Ba13Sr2", "space_group": "P-1", "share_of_atoms": 0.616, "formation_energy_eV_per_atom": -0.022, "structure_is_from": "Alexandria"}, {"formula": "BaSr17", "space_group": "C2/m", "share_of_atoms": 0.384, "formation_energy_eV_per_atom": -0.006, "structure_is_by_analogy": true}], "energy_above_that_mixture_meV_per_atom": 2}, "structure": {"cell": {"a": 14.831, "c": 5.094}, "sites": [["Ba", "2a", 0, 0, 0], ["Ba", "8h", 0.3325, 0.3325, 0], ["Sr", "8i", 0.3397, 0, 0]], "relaxed_in": "r²SCAN", "before_relaxation": {"source": "a calculated one from the Alexandria database", "space_group": "I4/mmm", "cell": {"a": 14.571, "c": 4.99}, "sites": [["Ba", "2a", 0, 0, 0], ["Ba", "8h", 0.3336, 0.3336, 0], ["Sr", "8i", 0.3365, 0, 0]]}}, "notes_on_the_results": {"notes": ["The relaxed crystal is itself among the listed phases, one from Alexandria.", "The magnetic order is undecided, since the runs disagree on how the lowest states rank. DFT often gives a metal weak moments that the real one lacks, so this one's may not be real."]}, "run_times": {"relaxation_and_ground_state": ["The learned potential PET-MAD, first guess at the structure, which DFT may not use (9 atoms): 10 s on 4 vCPUs (Intel Xeon).", "r²SCAN single point, 11 runs (9 atoms): from 10 s (81 k-points, light settings) to 2.9 min (81 k-points, spin-polarised, light settings) on 4 vCPUs (AMD EPYC), summing to 12 min.", "r²SCAN single point, 3 runs (18 atoms, spin-polarised, light settings): from 31 s (40 k-points) to 1.8 min (48 k-points) on 16 vCPUs (AMD EPYC), summing to 2.9 min.", "r²SCAN relaxation, 7 runs: from 11 s (9 atoms, 81 k-points, 5 steps) to 90 s (18 atoms, 40 k-points, spin-polarised, 7 steps) on 16 vCPUs (AMD EPYC), summing to 5.4 min.", "r²SCAN relaxation, 4 runs: from 2.2 min (9 atoms, 81 k-points, 6 steps) to 20 min (18 atoms, 40 k-points, spin-polarised, 8 steps) on 16 vCPUs (AMD EPYC), summing to 43 min.", "r²SCAN single point (18 atoms, 80 k-points, spin-polarised): 7.7 min on 16 vCPUs (AMD EPYC).", "r²SCAN single point with band energies (9 atoms, 160 k-points, bands at 67 k-points, spin-polarised): 43 s on 16 vCPUs (AMD EPYC).", "Together these used 17 vCPU-hours."]}}